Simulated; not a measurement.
{"formula": "Ca4RuN4", "space_group": "P-1", "property": "electric field gradients and quadrupole couplings", "method": {"name": "r²SCAN", "program": "dft", "known_error": "In our tests on 74 crystals, 83 quadrupole couplings of various elements lay typically 10% from the measured ones, and within 25% four times in five, though small ones can be far off."}, "notes": ["The gradients are for atoms at rest. Vzz is the tensor's principal value of largest size. A coupling is the size of eQVzz/h, for the isotope's tabulated quadrupole moment Q (Stone, IAEA, INDC(NDS)-0833, 2021). A site's number counts its element's sites in the structure's order."], "caution": "Some of these results are doubtful; see the notes after them.", "values": {"sites": {"Ca1": {"Vzz_1e21_V_per_m2": 5.93, "asymmetry": 0.78, "isotope": "43Ca", "quadrupole_coupling_size_MHz": 5.85, "highest_NQR_line_MHz": 1.17}, "Ca2": {"Vzz_1e21_V_per_m2": -5.13, "asymmetry": 0.93, "isotope": "43Ca", "quadrupole_coupling_size_MHz": 5.06, "highest_NQR_line_MHz": 0.984}, "Ca3": {"Vzz_1e21_V_per_m2": -2.38, "asymmetry": 0.36, "isotope": "43Ca", "quadrupole_coupling_size_MHz": 2.34, "highest_NQR_line_MHz": 0.496}, "Ca4": {"Vzz_1e21_V_per_m2": 3.86, "asymmetry": 0.52, "isotope": "43Ca", "quadrupole_coupling_size_MHz": 3.8, "highest_NQR_line_MHz": 0.792}, "Ru": {"Vzz_1e21_V_per_m2": 21.9, "asymmetry": 0.23, "isotope": "101Ru", "quadrupole_coupling_size_MHz": 243, "highest_NQR_line_MHz": 72.2}, "N1": {"Vzz_1e21_V_per_m2": 1.46, "asymmetry": 0.99, "isotope": "14N", "quadrupole_coupling_size_MHz": 0.722, "highest_NQR_line_MHz": 0.719}, "N2": {"Vzz_1e21_V_per_m2": -4.31, "asymmetry": 0.27, "Vzz_axis": "at 88° to its shortest bond (to Ru)", "isotope": "14N", "quadrupole_coupling_size_MHz": 2.13, "highest_NQR_line_MHz": 1.74}, "N3": {"Vzz_1e21_V_per_m2": 4.98, "asymmetry": 0.69, "Vzz_axis": "towards a neighbouring Ru", "isotope": "14N", "quadrupole_coupling_size_MHz": 2.46, "highest_NQR_line_MHz": 2.27}, "N4": {"Vzz_1e21_V_per_m2": -4.52, "asymmetry": 0.75, "Vzz_axis": "at 90° to its shortest bond (to Ru)", "isotope": "14N", "quadrupole_coupling_size_MHz": 2.24, "highest_NQR_line_MHz": 2.1}}}, "structure": {"cell": {"a": 6.022, "b": 6.035, "c": 8.573, "alpha": 87.48, "beta": 70.16, "gamma": 69.34}, "sites": [["Ca", "2i", 0.0612, 0.2338, 0.4317], ["Ca", "2i", 0.1908, 0.2265, 0.0192], ["Ca", "2i", 0.2689, 0.7166, 0.1533], ["Ca", "2i", 0.4289, 0.2926, 0.6209], ["Ru", "2i", 0.382, 0.8003, 0.7564], ["N", "2i", 0.1708, -0.0002, 0.6614], ["N", "2i", 0.2695, 0.554, 0.8907], ["N", "2i", 0.3008, 0.4828, 0.3829], ["N", "2i", 0.4206, 0.0232, 0.2018]], "relaxed_in": "r²SCAN", "starting_structure": "a calculated one from the Materials Project"}, "ground_state": {"method": "r²SCAN", "program": "dft", "energy_above_hull_meV_per_atom": 95, "magnetic_order": "none"}, "notes_on_the_results": {"notes": ["By Löwdin's projections, N2's p orbital along the axis of Vzz holds 1.53 electrons, and the two across it 1.35 each on average; N3's p orbital along the axis of Vzz holds 1.24 electrons, and the two across it 1.49 each on average; N4's p orbital along the axis of Vzz holds 1.53 electrons, and the two across it 1.34 each on average. These counts move charge from anions to cations, so they compare only between sites with like neighbours, and to about 0.03 electron. In our tests such counts followed large changes of a gradient, but not always those of about 10%.", "Where the asymmetry is near 1, Vzz's sign and axis say little.", "The remaining notes are on the crystal's structure and ground state.", "In r²SCAN, a gap as narrow as this crystal's is often half the real one, or less."]}, "run_times": {"this_property": ["r²SCAN single point with electric field gradients (18 atoms, 144 k-points): 17 s on 16 vCPUs (AMD EPYC).", "r²SCAN single point (18 atoms, 144 k-points): 17 s on 16 vCPUs (AMD EPYC).", "Together these used 9.1 vCPU-minutes."]}}